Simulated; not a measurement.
{"material": "amorphous SiO₂/largely crystalline HfO₂ with an oxide layer of 50% Ce and 50% In", "family": "dipole layers between amorphous silica and largely crystalline hafnia", "design": {"dopant": "Ce", "codopant": "In", "share": 50}, "added_cations_1e14_per_cm2": {"Ce": 3.63, "In": 3.63}, "method": "Learned potentials made this structure. NEP89 quenched the two films, and PET-MAD relaxed them, and then, with every mass set to 25 u, melted the middle of the stack at 5000 K, held it at 3200 K for 4.5 ps, cooled it to 1400 K in 9 ps and then to 100 K, and relaxed it. r²SCAN at 500 eV (PAW, Γ point, dipole correction) then relaxed it for up to 12 steps, towards 0.12 eV/Å. Atoms tagged 0 stayed where the potentials put them, and those tagged 2 moved as one body. The undoped stacks' and crystalline oxides' values were calculated beforehand in the DFT code, with the same PAW files. A threshold shift is the vacuum step of a blank, which is the same stack with a layer of HfO₂, less this stack's.", "check_against_measurements": "This method missed its check: for six elements, differences between mean shifts were 0.32 V off, where 0.25 was allowed and predicting no change gives 0.44. That supports a large change's direction, and not its size. The other quantities are unchecked. No measured shift was compared for Ce. No measured shift was compared for In.", "limits": "There is no silicon channel, gate metal or fixed charge, and the layer was put at the interface by hand. The potentials have no explicit long-range electrostatics. PET-MAD's energies favour large dipoles more than r²SCAN's do, so it probably exaggerates differences between layers. The slab's free faces can set its gap. The melt's height is fixed by an assumed volume for each oxide, which the added thickness mostly repeats.", "note": "This is one small glass. Its step scatters from glass to glass by 0.6 to 1.2 V, depending on the layer, so only the mean of many is a prediction. A state's shares are as the DFT code divides it among the atoms, and another division would give other shares.", "zero_of_the_shifts": "The blank only adds HfO₂ to HfO₂, which should shift nothing, yet its vacuum step lies 0.26 ± 0.05 V from that of the stack with no layer, for an unknown cause. So the zero of these shifts is unsure by about that much, and those from the blank were mostly more negative than the measured ones.", "threshold_shift_of_all_cells_V": {"mean": -0.339, "standard_error": 0.061, "cells": 121, "mean_from_the_stack_with_no_layer": -0.083}, "r2SCAN": {"vacuum_step_hafnia_less_silica_eV": -2.597, "slab_gap_eV": 0.97, "highest_filled_state_shares": {"Si": 0.03, "O": 0.95, "Hf": 0.0, "In": 0.02, "Ce": 0.0}, "lowest_empty_state_shares": {"Si": 0.0, "O": 0.04, "Hf": 0.0, "In": 0.0, "Ce": 0.96}, "threshold_shift_V": 0.818, "largest_force_left_eV_per_angstrom": 0.107, "dopants": {"Ce": {"effective_coordination_number": 5.44, "oxygen_bond_angstrom": 2.247, "share_of_its_oxygens_on_Si": 0.39, "share_of_its_oxygens_on_Hf": 0.74}, "In": {"effective_coordination_number": 4.5, "oxygen_bond_angstrom": 2.099, "share_of_its_oxygens_on_Si": 0.73, "share_of_its_oxygens_on_Hf": 0.4}}, "Si_O_Si_bridges": 36, "oxygens_on_one_Si": 24, "O_O_bonds": 0}, "structure_from_the_learned_potentials": {"cell_angstrom": [10.5, 10.5, 29.0], "elements": "Si O O Si O O O O O O O O O O Si O O O O Si O Si O Si O O O Si O O Si O Si Si O O O O O Si O O Si Si Si Si Si O O O O O O Si Si O O O Si Si Si Si O O O O O O Si Si O O O O O Hf O O Hf Hf O O O Hf Hf O Hf O Hf O O Hf O O O O O O O O O O Hf Hf O Hf O Hf Hf Hf O O Hf O O O O O O O O Hf O O O O O O Hf O O Hf O Hf Hf O Hf O Hf Hf Hf O O O In O O O O O Ce O Ce O O O In O Ce O O O In In Ce O", "tags": "0110000011001011011111110101001001100110111010111110011011000011000001101222211212122212221112222212212111211111211122111211212112221111222121221111111111111111111111", "positions_angstrom": [[5.218, 5.362, 7.919], [0.941, 6.101, 11.65], [6.194, 2.36, 10.027], [4.324, 3.213, 6.03], [1.137, 1.319, 5.846], [6.629, 0.207, 6.048], [0.399, 10.289, 8.0], [4.559, 6.758, 7.36], [0.234, 4.015, 9.477], [1.522, 1.992, 10.35], [2.836, 3.386, 5.388], [2.194, 7.564, 6.576], [0.614, 8.144, 10.018], [7.838, 1.337, 8.166], [1.65, 3.286, 9.301], [9.339, 6.149, 9.972], [4.456, 1.588, 6.159], [9.024, 9.482, 9.592], [0.03, 6.061, 16.404], [7.865, 3.817, 13.723], [5.443, 5.433, 9.488], [4.383, 9.84, 9.365], [3.504, 0.32, 10.288], [3.616, 1.69, 16.647], [0.028, 6.51, 5.428], [9.9, 10.438, 12.02], [10.154, 7.907, 7.581], [10.34, 7.006, 10.979], [5.563, 3.87, 5.154], [4.366, 4.037, 7.453], [2.752, 1.36, 11.25], [4.326, 9.26, 6.207], [7.028, 4.199, 5.856], [9.423, 4.838, 9.04], [9.438, 7.703, 12.121], [3.38, 8.829, 8.572], [7.637, 2.713, 6.064], [4.898, 10.033, 12.758], [9.049, 0.436, 17.252], [1.472, 2.885, 6.124], [6.373, 7.768, 12.619], [5.337, 8.98, 10.358], [6.41, 1.925, 15.772], [0.607, 7.782, 6.258], [2.604, 7.114, 14.758], [0.201, 0.11, 6.379], [8.732, 10.378, 10.92], [6.459, 2.154, 17.385], [7.102, 3.198, 15.058], [8.73, 2.639, 13.051], [7.223, 0.579, 15.352], [1.792, 2.91, 7.716], [9.182, 0.542, 6.067], [5.941, 9.175, 11.868], [7.705, 2.262, 9.48], [9.522, 5.233, 7.477], [8.644, 1.466, 10.522], [3.675, 2.533, 11.849], [10.381, 8.952, 8.813], [7.81, 1.194, 6.564], [5.103, 0.162, 6.6], [3.623, 8.076, 7.146], [8.194, 3.803, 9.286], [2.801, 4.197, 9.971], [5.194, 0.178, 8.208], [0.514, 9.245, 5.543], [6.644, 5.122, 7.151], [0.252, 3.848, 5.651], [9.777, 5.136, 5.89], [8.001, 10.038, 16.328], [4.527, 5.182, 15.377], [8.309, 4.967, 5.168], [1.168, 1.602, 18.883], [5.566, 8.528, 22.021], [5.567, 5.809, 21.837], [2.069, 7.064, 23.419], [2.068, 5.81, 21.837], [3.667, 4.687, 20.23], [10.29, 4.777, 18.16], [5.564, 1.808, 23.41], [7.219, 1.904, 19.777], [3.814, 0.515, 23.775], [3.83, 9.705, 20.174], [7.315, 9.646, 22.307], [0.316, 4.401, 22.324], [2.063, 3.283, 22.028], [3.872, 5.259, 17.137], [7.312, 2.955, 23.844], [9.063, 1.808, 23.413], [9.066, 3.286, 22.032], [3.471, 3.137, 17.483], [0.43, 1.357, 16.556], [1.905, 8.168, 18.899], [7.315, 8.21, 23.841], [2.059, 0.56, 21.824], [9.07, 5.814, 21.843], [9.062, 0.561, 21.824], [2.068, 8.53, 22.02], [3.979, 6.696, 18.833], [0.314, 2.955, 23.846], [5.564, 0.557, 21.823], [2.275, 1.46, 15.807], [3.816, 4.398, 22.317], [2.07, 10.169, 19.227], [0.769, 4.26, 20.107], [5.619, 6.012, 19.753], [3.817, 8.212, 23.84], [2.101, 6.292, 19.744], [7.668, 7.272, 16.994], [2.457, 3.15, 19.412], [1.967, 5.021, 18.142], [4.154, 5.304, 12.29], [5.567, 7.062, 23.42], [10.485, 6.547, 19.397], [9.229, 8.211, 17.932], [3.898, 1.96, 20.037], [7.312, 0.514, 23.78], [3.819, 5.767, 23.792], [6.892, 9.174, 17.174], [7.702, 9.66, 20.151], [8.767, 8.8, 15.489], [3.817, 9.646, 22.303], [7.161, 7.19, 19.203], [0.26, 3.44, 16.467], [7.317, 5.767, 23.797], [5.711, 4.967, 18.008], [9.067, 8.533, 22.029], [0.108, 9.668, 20.153], [8.962, 7.937, 19.86], [5.566, 3.282, 22.025], [0.324, 5.768, 23.8], [2.062, 1.808, 23.412], [10.316, 0.962, 14.774], [7.31, 3.651, 18.476], [10.421, 1.589, 12.958], [2.792, 6.947, 16.375], [0.318, 9.648, 22.305], [0.311, 0.513, 23.78], [9.069, 7.065, 23.425], [0.293, 4.644, 14.826], [7.316, 4.4, 22.322], [1.172, 10.071, 17.349], [3.814, 2.956, 23.841], [0.321, 8.211, 23.839], [8.219, 7.758, 13.662], [1.681, 8.512, 14.691], [1.835, 5.796, 14.222], [8.357, 5.317, 17.688], [9.251, 3.072, 18.629], [7.363, 9.946, 11.685], [5.166, 3.966, 10.978], [3.876, 7.62, 13.915], [0.766, 8.048, 16.91], [7.039, 4.561, 20.221], [3.746, 0.511, 17.791], [2.003, 0.628, 12.533], [2.218, 4.632, 12.061], [7.045, 6.795, 15.16], [5.394, 0.617, 19.446], [4.812, 1.722, 15.537], [8.964, 4.958, 14.196], [0.954, 3.419, 13.295], [5.449, 6.112, 13.767], [3.063, 9.609, 13.478], [9.126, 1.003, 19.604], [6.722, 4.549, 12.836]]}, "structure_after_r2SCAN": {"cell_angstrom": [10.5, 10.5, 29.0], "elements": "Si O O Si O O O O O O O O O O Si O O O O Si O Si O Si O O O Si O O Si O Si Si O O O O O Si O O Si Si Si Si Si O O O O O O Si Si O O O Si Si Si Si O O O O O O Si Si O O O O O Hf O O Hf Hf O O O Hf Hf O Hf O Hf O O Hf O O O O O O O O O O Hf Hf O Hf O Hf Hf Hf O O Hf O O O O O O O O Hf O O O O O O Hf O O Hf O Hf Hf O Hf O Hf Hf Hf O O O In O O O O O Ce O Ce O O O In O Ce O O O In In Ce O", "tags": "0110000011001011011111110101001001100110111010111110011011000011000001101222211212122212221112222212212111211111211122111211212112221111222121221111111111111111111111", "positions_angstrom": [[5.218, 5.362, 7.919], [0.845, 6.077, 11.72], [6.369, 2.228, 10.192], [4.324, 3.213, 6.03], [1.137, 1.319, 5.846], [6.629, 0.207, 6.048], [0.399, 10.289, 8.0], [4.559, 6.758, 7.36], [0.184, 4.01, 9.484], [1.504, 2.102, 10.409], [2.836, 3.386, 5.388], [2.194, 7.564, 6.576], [0.664, 8.12, 9.97], [7.838, 1.337, 8.166], [1.623, 3.35, 9.264], [9.325, 6.168, 9.95], [4.456, 1.588, 6.159], [9.035, 9.465, 9.582], [0.341, 6.294, 16.131], [8.06, 4.08, 13.524], [5.481, 5.44, 9.475], [4.371, 9.863, 9.346], [3.478, 0.401, 10.198], [3.846, 1.894, 16.336], [0.028, 6.51, 5.428], [10.011, 10.467, 11.984], [10.154, 7.907, 7.581], [10.35, 7.022, 10.926], [5.563, 3.87, 5.154], [4.366, 4.037, 7.453], [2.828, 1.47, 11.192], [4.326, 9.26, 6.207], [7.028, 4.199, 5.856], [9.394, 4.853, 9.028], [9.456, 7.845, 11.976], [3.38, 8.829, 8.572], [7.637, 2.713, 6.064], [5.053, 10.279, 12.733], [9.275, 0.664, 16.945], [1.472, 2.885, 6.124], [6.515, 7.976, 12.553], [5.324, 9.066, 10.383], [6.633, 2.12, 15.52], [0.607, 7.782, 6.258], [2.804, 7.282, 14.561], [0.201, 0.11, 6.379], [8.848, 10.406, 10.885], [6.68, 2.343, 17.137], [7.375, 3.398, 14.87], [8.883, 2.948, 12.747], [7.408, 0.756, 15.101], [1.792, 2.91, 7.716], [9.182, 0.542, 6.067], [6.032, 9.37, 11.821], [7.813, 2.241, 9.492], [9.522, 5.233, 7.477], [8.934, 1.508, 10.433], [3.758, 2.651, 11.728], [10.381, 8.952, 8.813], [7.81, 1.194, 6.564], [5.103, 0.162, 6.6], [3.623, 8.076, 7.146], [8.16, 3.822, 9.295], [2.787, 4.293, 9.83], [5.194, 0.178, 8.208], [0.514, 9.245, 5.543], [6.644, 5.122, 7.151], [0.252, 3.848, 5.651], [9.777, 5.136, 5.89], [8.191, 10.237, 16.092], [4.734, 5.231, 15.072], [8.309, 4.967, 5.168], [1.509, 1.836, 18.713], [5.97, 8.782, 21.7], [5.971, 6.063, 21.516], [2.473, 7.317, 23.098], [2.472, 6.064, 21.516], [4.071, 4.909, 19.918], [10.638, 4.985, 17.828], [5.968, 2.062, 23.089], [7.607, 2.089, 19.441], [4.218, 0.769, 23.454], [4.224, 9.948, 19.856], [7.719, 9.9, 21.986], [0.72, 4.655, 22.003], [2.467, 3.537, 21.707], [4.192, 5.431, 16.833], [7.716, 3.209, 23.523], [9.466, 2.062, 23.092], [9.469, 3.54, 21.711], [3.733, 3.321, 17.191], [0.623, 1.601, 16.131], [2.31, 8.435, 18.576], [7.718, 8.464, 23.52], [2.463, 0.814, 21.502], [9.473, 6.068, 21.522], [9.466, 0.815, 21.503], [2.471, 8.784, 21.699], [4.345, 6.937, 18.548], [0.717, 3.209, 23.525], [5.968, 0.811, 21.502], [2.512, 1.63, 15.494], [4.219, 4.652, 21.996], [2.461, 10.443, 18.873], [1.1, 4.503, 19.825], [5.948, 6.186, 19.451], [4.221, 8.466, 23.518], [2.489, 6.552, 19.425], [7.865, 7.491, 16.846], [2.791, 3.369, 19.151], [2.314, 5.234, 17.878], [4.314, 5.413, 12.108], [5.97, 7.316, 23.098], [10.892, 6.825, 19.054], [9.487, 8.45, 17.692], [4.289, 2.17, 19.675], [7.716, 0.767, 23.459], [4.223, 6.02, 23.471], [7.107, 9.448, 17.038], [8.096, 9.895, 19.855], [8.908, 8.958, 15.303], [4.22, 9.9, 21.982], [7.494, 7.407, 19.013], [0.57, 3.684, 16.136], [7.72, 6.021, 23.476], [6.087, 5.221, 17.659], [9.47, 8.787, 21.708], [0.477, 9.871, 19.846], [9.344, 8.112, 19.603], [5.97, 3.536, 21.704], [0.728, 6.021, 23.479], [2.466, 2.062, 23.09], [10.452, 1.3, 14.407], [7.665, 3.849, 18.153], [10.51, 1.816, 12.496], [3.112, 7.127, 16.151], [0.721, 9.902, 21.984], [0.715, 0.767, 23.459], [9.472, 7.319, 23.104], [0.508, 4.866, 14.479], [7.719, 4.654, 22.001], [1.358, 10.347, 17.086], [4.217, 3.21, 23.52], [0.724, 8.465, 23.518], [8.355, 7.78, 13.582], [1.826, 8.643, 14.541], [2.121, 5.932, 14.028], [8.711, 5.563, 17.466], [9.606, 3.248, 18.25], [7.415, 10.168, 11.57], [5.404, 3.964, 10.961], [4.022, 7.828, 13.682], [1.029, 8.272, 16.721], [7.407, 4.746, 19.893], [3.998, 0.701, 17.468], [2.085, 0.754, 12.465], [2.393, 4.786, 11.847], [7.132, 6.954, 15.092], [5.785, 0.803, 19.097], [5.047, 1.94, 15.241], [9.12, 5.251, 14.002], [1.126, 3.561, 13.079], [5.568, 6.315, 13.53], [3.224, 9.852, 13.43], [9.512, 1.162, 19.26], [6.888, 4.794, 12.68]]}, "run_times": ["melt and quench of 2 cells with the learned potential PET-MAD, 64 runs (166 atoms): 2,064 to 6,425 s each on 4 vCPUs (AMD EPYC, Intel Xeon).", "r²SCAN relaxation, 127 runs (166 atoms): 439 to 4,465 s each on 16 vCPUs (AMD EPYC, Intel Xeon).", "HSE06 single point, 4 runs (166 atoms): 802 to 1,595 s each on 16 vCPUs (AMD EPYC, Intel Xeon).", "r²SCAN relaxation, with no result as it passed its time limit: 21,604 s on 16 vCPUs (AMD EPYC)."]}